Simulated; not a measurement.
{"formula": "TlSrPO4", "space_group": "P2_1/m", "property": "relaxed structure and formation energy", "method": {"name": "r²SCAN+rVV10", "program": "our DFT code", "known_error": "On layered crystals in our tests, it missed measured formation enthalpies by 0.08 eV per atom and volumes by 1.9% on average. Its competing phases and elements may have used any of our builds. Put on one zero, their energies agreed within 0.13 meV per atom in nine of ten, but about one magnetic run in fifty ended in another state."}, "notes": ["A learned potential took the relaxation's first steps, and DFT finished it. No distortion of lower symmetry was looked for, except any that an order of spins or orbitals brings, so the crystal may be unstable against one.", "The values with spin–orbit coupling rest on a further run, with no atom moved. All the others leave it out. In our tests on six compounds, our DFT code and VASP differed by 0.01 eV per atom on average in the coupling's effect on the formation energy.", "The hull is built from a list of measured and predicted phases of these elements, in the same method. Most of those were relaxed by a learned potential and then loosely by DFT, which in a few left the potential's cell as it was.", "Without spin–orbit coupling, which lowers free atoms of Tl, Pb, Bi and Po, the cohesive energy is too high.", "A label such as O1 counts that element's sites, in the structure's order.", "Our list of phases has no other structure of this formula, so none was compared.", "The gap in r²SCAN+rVV10 is typically 20 to 30% too narrow, by our tests.", "With spin–orbit coupling a gap in r²SCAN+rVV10 is usually too narrow, so it needn't be nearer the real one than the gap without."], "structure": {"cell": {"a": 6.137, "b": 5.413, "c": 7.454, "beta": 105.77}, "sites": [["Tl", "2e", 0.25, 0.25, 0.0832], ["Sr", "2e", 0.2484, 0.25, 0.5865], ["P", "2e", 0.7708, 0.25, 0.6625], ["O", "2e", 0.6312, 0.25, 0.8055], ["O", "2e", 0.6118, 0.25, 0.4617], ["O", "4f", 0.0733, 0.5199, 0.3106]], "relaxed_in": "r²SCAN+rVV10", "before_relaxation": {"source": "a calculated one from the Alexandria database", "space_group": "P2_1/m", "cell": {"a": 6.182, "b": 5.51, "c": 7.914, "beta": 102.32}, "sites": [["Tl", "2e", 0.2463, 0.25, 0.0923], ["Sr", "2e", 0.2443, 0.25, 0.5763], ["P", "2e", 0.7626, 0.25, 0.6594], ["O", "2e", 0.6105, 0.25, 0.7923], ["O", "2e", 0.6194, 0.25, 0.4713], ["O", "4f", 0.0824, 0.5219, 0.3167]]}}, "values": {"formation_energy_eV_per_atom": -2.561, "energy_above_hull_meV_per_atom": 84, "cohesive_energy_eV_per_atom": 5.31, "band_gap_eV": 4.63, "gap_is_direct": false, "least_direct_gap_eV": 4.65, "density_g_per_cm3": 5.39, "volume_Å3_per_atom": 17.02, "magnetic_order": "none", "formation_energy_with_spin_orbit_eV_per_atom": -2.535, "band_gap_with_spin_orbit_eV": 4.41, "least_direct_gap_with_spin_orbit_eV": 4.43, "dimensions_of_bonding": 2, "is_polar": false, "nearest_neighbours_Å": {"P–O": 1.54, "Sr–O": 2.47, "Tl–O": 2.68}, "neighbours": {"Tl": "5 O (2 at 2.68, 2 at 2.87 and 1 at 3.08 Å) [2 more O at 3.31 Å]", "Sr": "8 O at 2.47 to 2.89 Å", "P": "4 O (1 at 1.54 and 3 at 1.55 Å)", "O1": "1 P at 1.54 Å, 1 Sr at 2.47 Å and 2 Tl at 2.87 Å", "O2": "1 P at 1.55 Å, 3 Sr (1 at 2.64 and 2 at 2.89 Å) and 1 Tl at 3.08 Å", "O3": "1 P at 1.55 Å, 2 Sr at 2.51 and 2.62 Å and 1 Tl at 2.68 Å"}, "shortest_distances_of_other_pairs_Å": {"Sr–P": 3.1, "Tl–P": 3.33, "Tl–Sr": 3.7}, "lowest_mixture_of_other_formulas": [{"formula": "Sr3(PO4)2", "space_group": "R-3m", "share_of_atoms": 0.619, "formation_energy_eV_per_atom": -3.227, "structure_is_from": "the Materials Project"}, {"formula": "Tl3PO4", "space_group": "P6_3", "share_of_atoms": 0.381, "formation_energy_eV_per_atom": -1.697, "structure_is_from": "the Materials Project"}], "energy_above_that_mixture_meV_per_atom": 84}, "notes_on_the_results": {"notes": ["Through its 5 O, Tl shares a face with 1 Sr, edges with 2 Sr and 2 P, and corners with 2 Tl (Tl–O–Tl 142°), 2 Sr and 1 P. Through its 8 O, Sr shares a face with 1 Tl, edges with 2 Tl, 4 Sr and 4 P, and corners with 2 Tl and 2 Sr. Through its 4 O, P shares edges with 2 Tl and 4 Sr, and a corner with 1 Tl.", "The strongest bonds, judged by their lengths, form layers, and the shortest contact between those is Tl–O at 3.31 Å.", "The formation energy is relative to hcp Tl, fcc Sr (ferromagnetic in r²SCAN+rVV10, unlike the real metal; the moments lower that metal by about 8 meV per Sr atom), black P (measured enthalpies usually start from red P or else from white P, which lies higher) and O₂ molecules.", "No moments survive from a start with parallel spins.", "The band gap is indirect, from a point near k = (0.33, 0.4, 0.33) to the zone-boundary point k = (0.5, 0.5, 0). The least direct gap lies at the zone-boundary point k = (0.5, 0.5, 0). Here k is in the reciprocal axes of the conventional cell."]}, "run_times": {"relaxation_and_ground_state": ["The learned potential PET-MAD, first guess at the structure, which DFT may not use (14 atoms): 14 s on 4 vCPUs (Intel Xeon).", "Our DFT code, r²SCAN+rVV10 single point, 2 runs (14 atoms): 6 s (24 k-points) and 18 s (36 k-points, spin-polarised) on 4 vCPUs (Intel Xeon).", "Our DFT code, r²SCAN+rVV10 single point (14 atoms, 160 k-points): 7 s on 16 vCPUs (AMD EPYC).", "Our DFT code, r²SCAN+rVV10 relaxation (14 atoms, 36 k-points, 6 steps): 9 s on 16 vCPUs (Intel Xeon).", "Our DFT code, r²SCAN+rVV10 single point with band energies, 2 runs (14 atoms, 36 k-points): 6 s (bands at 40 k-points) and 13 s (bands at 101 k-points) on 16 vCPUs.", "Our DFT code, r²SCAN+rVV10 single point with band energies (14 atoms, 36 k-points, bands at 9 k-points): 17 s on 4 vCPUs (Intel Xeon).", "Our DFT code, r²SCAN+rVV10+SOC single point with band energies, 2 runs (14 atoms, 24 k-points): 10 s (with a search for the band edges over many further k-points) and 11 s (bands at 15 k-points) on 16 vCPUs.", "Together these used 19 vCPU-minutes."]}}